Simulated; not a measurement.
{"material": "Ta₅B₆ on SiGe(001)", "family": "metallic compounds on silicon and germanium", "design": {"semiconductor": "SiGe", "face": "(001)", "contact": "Ta5B6"}, "name": "Ta₅B₆ on SiGe(001)", "semiconductor": "SiGe", "semiconductor_face": "(001)", "contact": "Ta5B6", "contact_structure": "relaxed from COD 1511648", "contact_space_group": "Cmmm", "spin": "none, so any magnetic order is left out", "terminating_element": null, "segregated_element": null, "method": "Periodic cells of alternating semiconductor and contact, each with two interfaces and its own orientation of the contact, which takes the strain. The learned potential PET-MAD chose each cell's endings and arrangement. Our DFT code then relaxed all but the semiconductor's middle in r²SCAN (PAW, 480 eV). A barrier joins r²SCAN's Fermi level to the bulk's HSE06 band edges through the electrostatic potential in that middle, with spin–orbit coupling in the valence edge. It and the interface energy are means of the cell's two interfaces. The interface energy is against the bulk semiconductor and the strained contact, whose strain energy is the learned potential's, at the chemical potentials given, which are in the middle of any range that is left free, and against the pure element for any added atoms. That with no reservoir has each cell at the potentials that favour it least, of those that the two crystals allow. A relaxation has settled once its forces are under 0.12 eV/Å and the next step promises under 0.03 eV, or once they are under 0.35 eV/Å and two steps have gained under 0.03 eV.", "check_against_measurements": {"summary": "This method failed its comparison with measurements on such contacts. Against published barriers of 12 compound contacts on Si and Ge, half of them sputtered nitrides and most with one reading, it was 0.30 eV off (root mean square). The difference between two contacts was 0.36 eV off, which is worse than the 0.26 eV of predicting none, and had the right sign in only 7 of 18 pairs that differ by 0.2 eV or more. Three of the nitrides, including the worst miss, had an amorphous layer at the interface, which the calculation lacks, but it fails without them too. SiGe and interface energies are unchecked. So these values are this method's, and aren't known to be a real contact's.", "properties": {}}, "notes": ["with one cell, the barrier is that of the arrangement found, and another search could give a different one", "every interface is clean and at 0 K; the search lets the outer 3 to 4 Å of each crystal mix, which for a reactive metal can take up most or all of the contact, as that may be only 11 Å thick", "the search is short and can miss the lowest arrangement, and the barriers have no image lowering or band bending", "the k-mesh is shifted to leave out the zone's centre, so states at a band's very edge aren't sampled; a negative barrier means that the Fermi level lies in the band, and its size is rough", "VASP supplied the band edges' small steps from the k-mesh to the true extrema, and the spin–orbit shift", "SiGe is an ordered crystal, which stands for the alloy with equal parts"], "electron_barrier_eV": 0.66, "hole_barrier_eV": 0.38, "hse06_band_gap_eV": 1.03, "interface_energy_J_per_m2": 1.69, "interface_energy_with_no_reservoir_J_per_m2": 2.58, "values_are": "means over the cells", "cells_without_a_result": 0, "barrier_standard_error_eV": 0.14, "barrier_standard_error_is": "from the 0.14 eV by which such a contact's cells usually scatter", "chemical_potentials_against_the_elements_eV": {"Si": 0.01, "Ge": 0.01, "Ta": -0.93, "B": -0.78}, "cells": [{"contact_face": "(010)", "contact_strains_percent": [-1.4, -5.7], "area_angstrom2": 76.9, "formula": "B48Ge40Si46Ta49", "electron_barrier_eV": 0.66, "hole_barrier_eV": 0.38, "interface_energy_J_per_m2": 1.69, "k_mesh": [4, 4, 1], "largest_force_eV_per_angstrom": 0.079, "relaxation_settled": true, "thickest_mixed_layer_angstrom": 0.4, "contact_atoms": 97, "contact_atoms_over_3.6_angstrom_from_the_semiconductors": 60, "structure_from_the_learned_potential": {"lattice_angstrom": [[3.921, 7.841, 0.0], [-7.841, 3.921, 0.0], [-2.538, 2.115, 37.097]], "species": ["Ta", "Ta", "Ta", "Ta", "Ta", "Ta", "Ta", "Ta", "B", "B", "B", "B", "B", "B", "B", "B", "B", "B", "B", "B", "B", "B", "B", "B", "Ta", "Ta", "Ta", "Ta", "Ta", "Ta", "Ta", "Ta", "Si", "Si", "Si", "Si", "Ta", "Si", "Si", "Ge", "Ge", "Ge", "Ge", "Ge", "Si", "Si", "Si", "Si", "Si", "Ge", "Ge", "Ge", "Ge", "Ge", "Si", "Si", "Si", "Si", "Si", "Ge", "Ge", "Ge", "Ge", "Ge", "Si", "Si", "Si", "Si", "Si", "Ge", "Ge", "Ge", "Ge", "Ge", "Si", "Si", "Si", "Si", "Si", "Ge", "Ge", "Ge", "Ge", "Ge", "Si", "Si", "Si", "Si", "Si", "Ge", "Ge", "Ge", "Ge", "Ge", "Si", "Si", "Si", "Si", "Si", "Ge", "Ge", "Ge", "Ge", "Ge", "Si", "Si", "Si", "Si", "Si", "Ge", "Ge", "Ge", "Ge", "Ge", "Si", "Si", "Si", "Si", "Si", "Ta", "Ta", "Ta", "Ta", "Ta", "Ta", "Ta", "Ta", "B", "B", "B", "B", "B", "B", "B", "B", "B", "B", "B", "B", "B", "B", "B", "B", "Ta", "Ta", "Ta", "Ta", "Ta", "Ta", "Ta", "Ta", "Ta", "Ta", "Ta", "Ta", "Ta", "Ta", "Ta", "Ta", "B", "B", "B", "B", "B", "B", "B", "B", "B", "B", "B", "B", "B", "B", "B", "B", "Ta", "Ta", "Ta", "Ta", "Ta", "Ta", "Ta", "Ta"], "cartesian_positions_angstrom": [[0.489, 8.342, -16.421], [-4.423, 3.448, -16.42], [1.472, 5.401, -16.407], [-5.405, 6.388, -16.407], [-3.437, 10.308, -16.398], [-0.495, 1.483, -16.398], [-2.457, 7.364, -16.389], [-1.476, 4.426, -16.389], [-1.48, 9.342, -15.62], [-2.451, 2.448, -15.621], [-0.492, 6.382, -15.612], [-3.44, 5.41, -15.61], [2.444, 7.366, -15.604], [-6.376, 4.425, -15.6], [-4.419, 8.348, -15.583], [0.487, 3.44, -15.582], [-0.005, 9.815, -14.677], [3.914, 7.856, -14.67], [0.985, 6.862, -14.666], [-4.918, 4.93, -14.662], [1.954, 3.933, -14.645], [-2.952, 8.842, -14.643], [-0.981, 2.949, -14.644], [-1.966, 5.896, -14.572], [-2.976, 3.914, -13.841], [-0.957, 7.878, -13.837], [0.023, 4.934, -13.771], [2.943, 5.909, -13.771], [-3.954, 6.858, -13.767], [0.961, 1.961, -13.761], [-5.862, 2.986, -13.735], [1.933, 8.805, -13.738], [1.956, 3.935, -12.337], [-1.079, 3.058, -12.304], [-2.857, 8.739, -12.304], [3.918, 7.84, -12.132], [-1.96, 5.887, -11.93], [0.344, 7.959, -11.645], [-4.258, 3.83, -11.64], [0.38, 5.729, -10.752], [-4.281, 6.047, -10.723], [-0.13, 1.818, -10.399], [-3.785, 9.958, -10.381], [0.0, 9.811, -10.184], [-1.962, 5.883, -9.271], [2.051, 5.815, -9.058], [-5.975, 5.953, -9.056], [-1.974, 1.939, -8.889], [-1.942, 9.835, -8.881], [-1.939, 4.004, -7.696], [-1.98, 7.764, -7.697], [1.942, 7.775, -7.61], [1.96, 3.923, -7.61], [-5.864, 3.995, -7.604], [-0.036, 7.817, -6.253], [-3.885, 3.948, -6.251], [-3.907, 7.821, -6.25], [-0.002, 0.001, -6.236], [-0.014, 3.943, -6.249], [-3.921, 1.96, -4.852], [-3.921, 5.881, -4.852], [-3.921, 9.802, -4.852], [0.0, 1.96, -4.852], [0.0, 5.881, -4.852], [1.96, 5.881, -3.465], [-1.96, 1.96, -3.465], [-1.96, 5.881, -3.465], [-1.96, 9.802, -3.465], [-5.881, 5.881, -3.465], [1.96, 7.841, -2.079], [-1.96, 3.921, -2.079], [-1.96, 7.841, -2.079], [-5.881, 3.921, -2.079], [1.96, 3.921, -2.079], [-3.921, 7.841, -0.693], [0.0, 0.0, -0.693], [0.0, 3.921, -0.693], [0.0, 7.841, -0.693], [-3.921, 3.921, -0.693], [-3.921, 9.802, 0.693], [0.0, 1.96, 0.693], [0.0, 5.881, 0.693], [-3.921, 1.96, 0.693], [-3.921, 5.881, 0.693], [-1.96, 5.881, 2.079], [-1.96, 9.802, 2.079], [-5.881, 5.881, 2.079], [1.96, 5.881, 2.079], [-1.96, 1.96, 2.079], [-1.96, 7.841, 3.465], [-5.881, 3.921, 3.465], [1.96, 3.921, 3.465], [1.96, 7.841, 3.465], [-1.96, 3.921, 3.465], [0.0, 3.921, 4.852], [0.0, 7.841, 4.852], [-3.921, 3.921, 4.852], [-3.921, 7.841, 4.852], [0.0, 0.0, 4.852], [0.012, 5.882, 6.257], [-3.867, 1.981, 6.236], [-3.976, 5.872, 6.358], [-3.923, 9.782, 6.207], [-0.022, 1.958, 6.182], [-1.93, 9.712, 7.547], [-1.923, 5.777, 7.684], [1.995, 6.2, 7.644], [-1.904, 2.086, 7.665], [-6.077, 5.692, 7.763], [-1.504, 7.773, 8.906], [-6.602, 3.609, 8.992], [2.619, 8.131, 9.122], [-1.738, 3.931, 9.222], [2.074, 4.675, 9.456], [0.552, 2.879, 9.512], [-4.909, 4.719, 10.394], [-0.023, 9.499, 10.363], [0.859, 6.591, 10.409], [-3.188, 8.488, 10.432], [-0.084, 4.506, 11.685], [-2.987, 3.625, 11.729], [-2.073, 10.483, 11.726], [-1.102, 7.518, 11.768], [1.898, 8.486, 11.766], [-6.971, 5.571, 11.802], [-4.035, 6.552, 11.867], [-5.004, 9.469, 11.871], [-0.095, 9.488, 12.609], [-2.05, 5.558, 12.62], [0.875, 6.529, 12.638], [-1.076, 2.611, 12.651], [-4.013, 11.436, 12.647], [-4.992, 4.566, 12.659], [-5.979, 7.512, 12.679], [-3.032, 8.509, 12.688], [-0.586, 6.03, 13.572], [-1.564, 9.001, 13.582], [-2.547, 2.136, 13.581], [0.392, 3.11, 13.618], [-6.464, 4.082, 13.608], [-3.519, 5.058, 13.61], [2.351, 7.039, 13.632], [-4.509, 8.012, 13.664], [0.389, 8.013, 14.375], [-4.501, 3.102, 14.385], [-1.563, 4.089, 14.399], [1.359, 5.07, 14.406], [-2.533, 7.025, 14.409], [-0.585, 1.152, 14.41], [-5.493, 6.04, 14.416], [-3.516, 9.977, 14.418], [-6.464, 4.088, 16.262], [-1.56, 8.989, 16.259], [-2.546, 2.128, 16.252], [2.352, 7.03, 16.253], [-4.505, 8.009, 16.256], [-3.524, 5.068, 16.256], [-0.585, 6.05, 16.261], [0.392, 3.108, 16.264], [-5.484, 6.05, 17.045], [-4.503, 3.108, 17.04], [-1.565, 4.089, 17.04], [-0.585, 1.148, 17.041], [-3.525, 9.968, 17.041], [-2.544, 7.029, 17.043], [0.397, 8.009, 17.042], [1.377, 5.07, 17.044], [-6.955, 5.56, 18.058], [-2.054, 10.459, 18.055], [-3.034, 3.599, 18.052], [1.865, 8.5, 18.052], [-4.995, 9.481, 18.056], [-4.014, 6.54, 18.056], [-1.074, 7.519, 18.056], [-0.095, 4.581, 18.057], [-4.993, 4.581, 18.837], [-0.091, 9.479, 18.834], [-1.078, 2.62, 18.833], [-4.016, 11.439, 18.836], [-3.035, 8.499, 18.84], [-2.056, 5.56, 18.838], [0.888, 6.54, 18.839], [-5.975, 7.522, 18.842]]}, "structure_relaxed_in_r2scan": {"lattice_angstrom": [[3.921, 7.841, 0.0], [-7.841, 3.921, 0.0], [-2.536, 2.106, 37.165]], "species": ["Ta", "Ta", "Ta", "Ta", "Ta", "Ta", "Ta", "Ta", "B", "B", "B", "B", "B", "B", "B", "B", "B", "B", "B", "B", "B", "B", "B", "B", "Ta", "Ta", "Ta", "Ta", "Ta", "Ta", "Ta", "Ta", "Si", "Si", "Si", "Si", "Ta", "Si", "Si", "Ge", "Ge", "Ge", "Ge", "Ge", "Si", "Si", "Si", "Si", "Si", "Ge", "Ge", "Ge", "Ge", "Ge", "Si", "Si", "Si", "Si", "Si", "Ge", "Ge", "Ge", "Ge", "Ge", "Si", "Si", "Si", "Si", "Si", "Ge", "Ge", "Ge", "Ge", "Ge", "Si", "Si", "Si", "Si", "Si", "Ge", "Ge", "Ge", "Ge", "Ge", "Si", "Si", "Si", "Si", "Si", "Ge", "Ge", "Ge", "Ge", "Ge", "Si", "Si", "Si", "Si", "Si", "Ge", "Ge", "Ge", "Ge", "Ge", "Si", "Si", "Si", "Si", "Si", "Ge", "Ge", "Ge", "Ge", "Ge", "Si", "Si", "Si", "Si", "Si", "Ta", "Ta", "Ta", "Ta", "Ta", "Ta", "Ta", "Ta", "B", "B", "B", "B", "B", "B", "B", "B", "B", "B", "B", "B", "B", "B", "B", "B", "Ta", "Ta", "Ta", "Ta", "Ta", "Ta", "Ta", "Ta", "Ta", "Ta", "Ta", "Ta", "Ta", "Ta", "Ta", "Ta", "B", "B", "B", "B", "B", "B", "B", "B", "B", "B", "B", "B", "B", "B", "B", "B", "Ta", "Ta", "Ta", "Ta", "Ta", "Ta", "Ta", "Ta"], "cartesian_positions_angstrom": [[0.484, 8.342, -16.45], [-4.429, 3.447, -16.45], [1.47, 5.398, -16.442], [-5.414, 6.387, -16.444], [-3.442, 10.305, -16.442], [-0.503, 1.482, -16.444], [-2.458, 7.359, -16.444], [-1.485, 4.429, -16.443], [-1.484, 9.335, -15.634], [-2.459, 2.452, -15.637], [-0.494, 6.38, -15.637], [-3.45, 5.408, -15.639], [2.442, 7.37, -15.629], [-6.388, 4.419, -15.627], [-4.416, 8.343, -15.612], [0.472, 3.442, -15.61], [-0.012, 9.813, -14.688], [3.909, 7.854, -14.708], [0.98, 6.856, -14.675], [-4.924, 4.931, -14.672], [1.947, 3.932, -14.666], [-2.958, 8.832, -14.684], [-0.986, 2.953, -14.684], [-1.973, 5.893, -14.628], [-2.955, 3.934, -13.86], [-0.992, 7.854, -13.855], [0.005, 4.925, -13.813], [2.949, 5.907, -13.805], [-3.951, 6.862, -13.813], [0.945, 1.958, -13.8], [-5.882, 2.982, -13.758], [1.94, 8.804, -13.758], [1.948, 3.937, -12.38], [-1.1, 3.03, -12.273], [-2.849, 8.765, -12.275], [3.914, 7.844, -12.075], [-1.968, 5.887, -11.994], [0.306, 7.941, -11.648], [-4.231, 3.826, -11.643], [0.264, 5.743, -10.622], [-4.18, 6.016, -10.603], [-0.131, 1.847, -10.41], [-3.789, 9.935, -10.393], [-0.001, 9.802, -10.194], [-1.956, 5.882, -9.184], [2.057, 5.811, -9.036], [-5.983, 5.958, -9.035], [-1.971, 1.917, -8.889], [-1.947, 9.849, -8.882], [-1.942, 3.972, -7.67], [-1.976, 7.792, -7.668], [1.947, 7.774, -7.597], [1.96, 3.923, -7.594], [-5.867, 3.994, -7.595], [-0.027, 7.819, -6.241], [-3.893, 3.944, -6.241], [-3.909, 7.824, -6.237], [-0.0, 0.0, -6.229], [-0.011, 3.938, -6.236], [-3.921, 1.96, -4.852], [-3.921, 5.881, -4.852], [-3.921, 9.802, -4.852], [0.0, 1.96, -4.852], [0.0, 5.881, -4.852], [1.96, 5.881, -3.465], [-1.96, 1.96, -3.465], [-1.96, 5.881, -3.465], [-1.96, 9.802, -3.465], [-5.881, 5.881, -3.465], [1.96, 7.841, -2.079], [-1.96, 3.921, -2.079], [-1.96, 7.841, -2.079], [-5.881, 3.921, -2.079], [1.96, 3.921, -2.079], [-3.921, 7.841, -0.693], [0.0, 0.0, -0.693], [0.0, 3.921, -0.693], [0.0, 7.841, -0.693], [-3.921, 3.921, -0.693], [-3.921, 9.802, 0.693], [0.0, 1.96, 0.693], [0.0, 5.881, 0.693], [-3.921, 1.96, 0.693], [-3.921, 5.881, 0.693], [-1.96, 5.881, 2.079], [-1.96, 9.802, 2.079], [-5.881, 5.881, 2.079], [1.96, 5.881, 2.079], [-1.96, 1.96, 2.079], [-1.96, 7.841, 3.465], [-5.881, 3.921, 3.465], [1.96, 3.921, 3.465], [1.96, 7.841, 3.465], [-1.96, 3.921, 3.465], [0.0, 3.921, 4.852], [0.0, 7.841, 4.852], [-3.921, 3.921, 4.852], [-3.921, 7.841, 4.852], [0.0, 0.0, 4.852], [0.02, 5.891, 6.25], [-3.862, 1.982, 6.242], [-3.97, 5.879, 6.353], [-3.944, 9.781, 6.208], [-0.029, 1.962, 6.169], [-1.948, 9.686, 7.521], [-1.909, 5.778, 7.668], [1.985, 6.235, 7.659], [-1.884, 2.112, 7.665], [-6.073, 5.679, 7.73], [-1.523, 7.777, 8.889], [-6.568, 3.586, 8.963], [2.678, 8.184, 9.144], [-1.704, 3.957, 9.232], [2.11, 4.705, 9.449], [0.606, 2.885, 9.504], [-4.951, 4.732, 10.376], [-0.021, 9.481, 10.337], [0.884, 6.594, 10.362], [-3.187, 8.5, 10.435], [-0.092, 4.51, 11.64], [-2.992, 3.625, 11.716], [-2.06, 10.474, 11.738], [-1.094, 7.504, 11.738], [1.886, 8.47, 11.762], [-6.992, 5.548, 11.802], [-4.035, 6.536, 11.862], [-5.024, 9.464, 11.868], [-0.1, 9.481, 12.608], [-2.047, 5.555, 12.596], [0.866, 6.507, 12.646], [-1.084, 2.607, 12.642], [-4.021, 11.42, 12.632], [-4.999, 4.559, 12.636], [-5.99, 7.497, 12.652], [-3.029, 8.495, 12.661], [-0.592, 6.021, 13.559], [-1.561, 8.978, 13.575], [-2.547, 2.123, 13.575], [0.385, 3.106, 13.578], [-6.472, 4.068, 13.601], [-3.519, 5.052, 13.59], [2.354, 7.026, 13.631], [-4.515, 8.0, 13.648], [0.388, 7.994, 14.382], [-4.507, 3.1, 14.39], [-1.566, 4.08, 14.395], [1.359, 5.056, 14.414], [-2.534, 7.015, 14.399], [-0.589, 1.141, 14.412], [-5.494, 6.03, 14.408], [-3.52, 9.959, 14.423], [-6.468, 4.075, 16.263], [-1.562, 8.979, 16.261], [-2.548, 2.12, 16.256], [2.351, 7.02, 16.26], [-4.507, 8.0, 16.259], [-3.527, 5.058, 16.26], [-0.59, 6.042, 16.265], [0.386, 3.096, 16.268], [-5.489, 6.038, 17.055], [-4.506, 3.098, 17.061], [-1.57, 4.081, 17.058], [-0.59, 1.137, 17.058], [-3.528, 9.956, 17.056], [-2.548, 7.02, 17.06], [0.394, 7.996, 17.063], [1.371, 5.058, 17.06], [-6.96, 5.548, 18.07], [-2.056, 10.448, 18.066], [-3.038, 3.588, 18.064], [1.863, 8.489, 18.062], [-4.998, 9.468, 18.066], [-4.02, 6.53, 18.062], [-1.077, 7.508, 18.063], [-0.1, 4.571, 18.066], [-5.0, 4.569, 18.862], [-0.097, 9.468, 18.862], [-1.082, 2.61, 18.861], [-4.017, 11.428, 18.859], [-3.035, 8.488, 18.863], [-2.06, 5.55, 18.856], [0.885, 6.528, 18.862], [-5.982, 7.509, 18.861]]}}], "notes_on_the_results": {"notes": ["the search could add or remove atoms at the chemical potentials given, as if from a reservoir, and the interface energy includes what that gained; had the two crystals been their only source, with pure elements left over, the same cells would give 2.58 J/m², or less if those elements reacted in turn"]}, "run_times": ["structure search with the learned potential PET-MAD (183 atoms): 715 s on 16 vCPUs (Intel Xeon).", "r²SCAN relaxation in our DFT code (183 atoms): 279 s on 16 vCPUs (Intel Xeon).", "r²SCAN single point in our DFT code (183 atoms): 1,673 s on 16 vCPUs (Intel Xeon)."]}